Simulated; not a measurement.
{"formula": "KF", "space_group": "Fm-3m", "property": "relaxed structure and ground state", "method": {"name": "PBE0", "program": "dft", "in_general": "The crystal is relaxed with density functional theory in a plane-wave PAW code, using PBE0, a hybrid functional with a quarter of exact exchange, with spin. DFT starts from a learned potential's guess (PET-MAD or PET-OMat) where that lies near the starting structure, and from the starting structure too where the guess goes far. A few collinear magnetic orders are tried wherever a moment survives, and the relaxation keeps the starting symmetry unless such an order lowers it. All this is at 0 K, for perfectly ordered crystals, without zero-point energy, spin–orbit coupling, a Hubbard U or long-range dispersion forces. Here r²SCAN relaxes each crystal first and searches its magnetic orders. PBE0 then relaxes it again on a coarser k-mesh, and its energy is corrected to the usual mesh by the change that r²SCAN shows between the two. In HSE06, where we tested it, that leaves an error of about 2 meV per atom in an insulator, and up to 20 in a metal. Where both functionals give a crystal no moments and a gap of over 0.15 eV, and r²SCAN shows that the coarser mesh displaces its structure, that is corrected in the same way."}, "structure": {"cell": {"a": 5.365}, "sites": [["K", "4a", 0, 0, 0], ["F", "4b", 0.5, 0.5, 0.5]], "relaxed_in": "PBE0", "starting_structure": "a measured one from the Crystallography Open Database", "before_relaxation": {"space_group": "Fm-3m", "cell": {"a": 5.347}, "sites": [["K", "4a", 0, 0, 0], ["F", "4b", 0.5, 0.5, 0.5]]}}, "values": {"volume_Å3_per_atom": 19.3, "density_g_per_cm3": 2.5, "formation_energy_eV_per_atom": -2.805, "band_gap_eV": 8.89, "least_direct_gap_eV": 8.89, "magnetic_order": "none"}, "measured": ["Measured at an unlisted temperature: a = 5.347 Å (Wyckoff, Crystal Structures, volume 1, 1963; COD 9008652). The relaxed volume is 1.0% larger."], "notes_on_the_results": {"notes": ["Relaxed KF: space group Fm-3m, 2 atoms in the primitive cell, 19.30 Å³ per atom, 2.50 g/cm³", "Neighbours: K has 6 F at 2.68 Å [KF₆ octahedron]. F has 6 K at 2.68 Å. The shortest K–K distance is 3.79 Å.", "Formation energy: −2.805 eV per atom, from bcc K (space group Im-3m) and F₂ molecules.", "Magnetism: no moments.", "r²SCAN had relaxed the crystal to 18.80 Å³ per atom.", "Band gap (PBE0): 8.89 eV, direct, at Γ. On this structure r²SCAN's gap is 6.77 eV, and direct."]}, "run_times": {"this_calculation": ["r²SCAN single point, 4 runs (2 atoms): from 1 s (1,024 k-points) to 2 s (6×6×6 k-mesh, spin-polarised) on 4 vCPUs, summing to 5 s.", "r²SCAN relaxation (2 atoms, 6×6×6 k-mesh, 3 steps): 1 s on 4 vCPUs (Intel Xeon 6975P-C).", "PBE0 relaxation (2 atoms, 4×4×4 k-mesh, 3 steps): 3 s on 16 vCPUs (Intel Xeon).", "r²SCAN single point with band energies, 2 runs (2 atoms, 6×6×6 k-mesh): 1 s (bands at 68 k-points) and 1 s (bands at 2 k-points) on 4 vCPUs (Intel Xeon).", "PBE0 single point with band energies (2 atoms, 5×5×5 k-mesh, bands at 2 k-points): 4 s on 16 vCPUs (Intel Xeon).", "Together these used 2.4 vCPU-minutes."]}}